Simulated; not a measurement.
{"formula": "(NH4)2TeBr6", "space_group": "Fm-3m", "property": "orbital make-up of the electronic states", "method": {"name": "r²SCAN+rVV10, with Löwdin's projections of the states", "program": "our DFT code", "known_error": "In our tests on 61 crystals, our DFT code and VASP agreed within 0.05 eV on a centre and 1 point on a share nine times in ten, but another choice of orbitals often changes a share by 10 to 60% of itself, and typically moves a centre by 0.1 eV, or by 0.3 for an early metal's d and 0.7 for a metal's p."}, "notes": ["Our DFT code projects the states on free atoms' orbitals, made orthogonal by Löwdin's method, and our own script averages over energy, so counts and shares are approximate.", "A shell's centre is the mean energy of the middle 80% of its filled states, over all its element's atoms, and its marks are the means around their 10% and 90% points. Its count includes its share of the bonds, so a formally empty shell has one too.", "What a shell has below the lowest energy that is counted, as in the 2s bands of N, O and F, is left out, so its count can be short.", "Energies are from the valence-band top, and states are counted down to −12 eV, or −17 for Te 5s. A shell may have gaps between its marks, so its centre is a mean and needn't be a level. Weight in a distant band can pull a mark far out, and the centre too.", "The shares of the highest filled and the lowest empty state are means over any states that are degenerate with them. Those within 0.3 eV can differ, since a flatter band nearby can outweigh that state.", "The rest of the states lies in shells that aren't named, such as most elements' outer s, or in no orbital, as between the atoms.", "These states are calculated without spin–orbit coupling, which would split Br 4p and Te 5p."], "caution": "The crystal's structure or ground state is in some doubt; see the notes after the results.", "structure": {"cell": {"a": 10.635}, "sites": [["N", "8c", 0.25, 0.25, 0.25], ["H", "32f", 0.3057, 0.3057, 0.3057], ["Te", "4a", 0, 0, 0], ["Br", "24e", 0.2543, 0, 0]], "relaxed_in": "r²SCAN+rVV10", "starting_structure": "a calculated one from the Open Quantum Materials Database"}, "values": {"filled_shells": {"N 2p": {"electrons_per_atom": 4.2, "centre_eV": -8.94, "lower_mark_eV": -9.0, "upper_mark_eV": -8.9}, "H 1s": {"electrons_per_atom": 0.4, "centre_eV": -8.94, "lower_mark_eV": -9.0, "upper_mark_eV": -8.1}, "Te 5s": {"electrons_per_atom": 2.0, "centre_eV": -10.95, "lower_mark_eV": -15.4, "upper_mark_eV": -1.6}, "Te 5p": {"electrons_per_atom": 2.4, "centre_eV": -4.59, "lower_mark_eV": -4.9, "upper_mark_eV": -3.9}, "Br 4p": {"electrons_per_atom": 5.4, "centre_eV": -1.81, "lower_mark_eV": -3.8, "upper_mark_eV": -0.8}}, "shares_within_0.3_eV_of_the_valence_band_top_percent": {"Br 4p": 84, "Te 5s": 15, "the rest": 1}, "shares_within_0.3_eV_of_the_conduction_band_bottom_percent": {"Te 5p": 53, "Br 4p": 38, "H 1s": 1, "the rest": 9}, "shares_of_the_highest_filled_state_percent": {"Br 4p": 85, "Te 5s": 15}, "shares_of_the_lowest_empty_state_percent": {"Te 5p": 55, "Br 4p": 35, "H 1s": 1, "the rest": 10}}, "ground_state": {"method": "r²SCAN+rVV10", "program": "our DFT code", "energy_above_hull_meV_per_atom": 0, "magnetic_order": "none"}, "notes_on_the_results": {"notes": ["The remaining notes are on the crystal's structure and ground state.", "In our tests on crystals of molecules, so narrow a gap in r²SCAN+rVV10 was typically 25 to 40% narrower than HSE06's, which may itself be too narrow."]}, "run_times": {"this_property": ["Our DFT code, r²SCAN+rVV10 single point with density of states (17 atoms, 4×4×4 k-mesh, 9×9×9 k-mesh for the density of states): 10 s on 16 vCPUs (AMD EPYC)."]}}